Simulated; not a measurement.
{"formula": "Li2SnS3", "space_group": "C2/c", "property": "relaxed structure and formation energy", "method": {"name": "r²SCAN", "program": "dft", "known_error": "On compounds other than oxides and halides in our tests, it missed measured formation enthalpies by 0.06 eV per atom and volumes by 1.6% on average. Its competing phases and elements may have used any of our builds. Put on one zero, their energies agreed within 0.13 meV per atom in nine of ten, but about one magnetic run in fifty ended in another state."}, "notes": ["A learned potential took the relaxation's first steps, and DFT finished it. No distortion of lower symmetry was looked for, except any that an order of spins or orbitals brings, so the crystal may be unstable against one.", "The values with spin–orbit coupling rest on a further run, with no atom moved. All the others leave it out.", "The hull is built from a list of measured and predicted phases of these elements, in the same method. Most of those were relaxed by a learned potential and then loosely by DFT, which in a few left the potential's cell as it was.", "A label such as Li1 counts that element's sites, in the structure's order.", "The formation energy is relative to bcc Li, grey Sn and orthorhombic S₈.", "A real form can lie above another if it is made at high pressure or temperature. DFT can also misrank two forms, as r²SCAN puts rutile above anatase, and hcp Co above bcc.", "The gap in r²SCAN is typically 20 to 30% too narrow, by our tests."], "values": {"formation_energy_eV_per_atom": -1.045, "energy_above_hull_meV_per_atom": 8, "cohesive_energy_eV_per_atom": 3.59, "band_gap_eV": 1.81, "gap_is_direct": false, "least_direct_gap_eV": 1.84, "density_g_per_cm3": 3.47, "volume_Å3_per_atom": 18.25, "magnetic_order": "none", "formation_energy_with_spin_orbit_eV_per_atom": -1.042, "band_gap_with_spin_orbit_eV": 1.81, "least_direct_gap_with_spin_orbit_eV": 1.84, "dimensions_of_bonding": 3, "is_polar": false, "nearest_neighbours_Å": {"Sn–S": 2.55, "Li–S": 2.56}, "neighbours": {"Li1, Li2 and Li3": "6 S at 2.56 to 2.74 Å [LiS₆ octahedron, angles 86 to 96°]", "Sn1 and Sn2": "6 S at 2.55 to 2.56 Å [SnS₆ octahedron, angles 87 to 93°]", "S1, S2 and S3": "2 Sn at 2.55 to 2.56 Å and 4 Li at 2.56 to 2.74 Å"}, "shortest_distances_of_other_pairs_Å": {"Li–Li": 3.65, "Li–Sn": 3.7, "Sn–Sn": 3.71}, "lowest_mixture_of_other_formulas": [{"formula": "Li4Sn3S8", "space_group": "R-3m", "share_of_atoms": 0.625, "formation_energy_eV_per_atom": -0.927, "structure_is_from": "Alexandria"}, {"formula": "Li4SnS4", "space_group": "Pnma", "share_of_atoms": 0.375, "formation_energy_eV_per_atom": -1.209, "structure_is_from": "the Materials Project"}], "energy_above_that_mixture_meV_per_atom": -12}, "measured": ["Measured at an unlisted temperature: a = 6.396 Å, b = 11.086 Å, c = 12.405 Å and β = 99.87° (Brant et al., Chemistry of Materials, 2014; COD 4002128). The relaxed volume is 1.1% larger. In the measured cell, the relaxed fractional coordinates put every atom within 0.03 Å of its measured place.", "Measured: band gap 2.38 eV (monoclinic).", "Measured: band gap 2.38 eV.", "Measured: density 3.507 g/cm³ (monoclinic, X-ray density).", "Measured: volume 18.06 Å³/atom (296 K, diffraction)."], "structure": {"cell": {"a": 6.42, "b": 11.128, "c": 12.447, "beta": 99.88}, "sites": [["Li", "4c", 0.25, 0.25, 0], ["Li", "4e", 0, 0.5827, 0.25], ["Li", "8f", 0.2432, 0.0852, 0.5], ["Sn", "4e", 0, 0.2501, 0.25], ["Sn", "4e", 0, 0.9165, 0.25], ["S", "8f", 0.1119, 0.0828, 0.1306], ["S", "8f", 0.1346, 0.4079, 0.1287], ["S", "8f", 0.1351, 0.2424, 0.6305]], "relaxed_in": "r²SCAN", "before_relaxation": {"source": "a measured one from the Crystallography Open Database", "space_group": "C2/c", "cell": {"a": 6.396, "b": 11.086, "c": 12.405, "beta": 99.87}, "sites": [["Li", "4c", 0.25, 0.25, 0], ["Li", "4e", 0, 0.583, 0.25], ["Li", "8f", 0.2466, 0.084, 0.4994], ["Sn", "4e", 0, 0.2501, 0.25], ["Sn", "4e", 0, 0.9167, 0.25], ["S", "8f", 0.1116, 0.0831, 0.1312], ["S", "8f", 0.1348, 0.408, 0.1291], ["S", "8f", 0.1355, 0.2418, 0.6312]]}}, "notes_on_the_results": {"notes": ["Through their 6 S, Li1 and Li3 each share edges with 8 Li and 4 Sn, and corners with 2 Li (Li–S–Li 174 to 176°) and 4 Sn. Through its 6 S, Li2 shares edges with 6 Li and 6 Sn, and corners with 6 Li (Li–S–Li 174 to 176°). Through its 6 S, each Sn shares edges with 9 Li and 3 Sn, and corners with 6 Li.", "The crystal lies 8 meV per atom above another structure of this formula, one built by analogy with a form of Li₂SnSe₃, in space group Cc. That structure has a formation energy of −1.052 eV per atom and 22.2 Å³ per atom, and is listed with 12 atoms in its primitive cell. On its own mesh of k-points, that structure's gap is 2.3 eV in r²SCAN.", "The relaxed crystal is itself among the listed phases, one from the Materials Project, and the Materials Project or the COD lists a sample in its space group.", "No moments survive from a start with parallel spins.", "The band gap is indirect, from a point near k = (0.14, 0.43, −0.3) to the zone-boundary point k = (0, 1, 0). The least direct gap lies at the zone-boundary point k = (0, 1, 0). Here k is in the reciprocal axes of the conventional cell."]}, "run_times": {"relaxation_and_ground_state": ["The learned potential PET-MAD, first guess at the structure, which DFT may not use (24 atoms): 13 s on 4 vCPUs (AMD EPYC).", "r²SCAN single point, 2 runs (24 atoms): 12 s (24 k-points, spin-polarised) and 12 s (105 k-points) on 16 vCPUs (AMD EPYC).", "r²SCAN single point (24 atoms, 18 k-points): 10 s on 4 vCPUs (AMD EPYC).", "r²SCAN relaxation (24 atoms, 24 k-points, 5 steps): 12 s on 16 vCPUs (AMD EPYC).", "r²SCAN single point with band energies, 3 runs (24 atoms, 24 k-points): from 9 s (bands at 17 k-points) to 14 s (bands at 61 k-points) on 16 vCPUs (AMD EPYC), summing to 37 s.", "r²SCAN+SOC single point with band energies (24 atoms, 18 k-points, bands at 12 k-points): 15 s on 16 vCPUs (AMD EPYC).", "Together these used 25 vCPU-minutes."]}}